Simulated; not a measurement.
{"formula": "Sr2ZnBi2", "space_group": "Ibam", "property": "orbital make-up of the electronic states", "method": {"name": "r²SCAN+rVV10, with Löwdin's projections of the states", "program": "our DFT code", "known_error": "In our tests on 61 crystals, our DFT code and VASP agreed within 0.05 eV on a centre and 1 point on a share nine times in ten, but another choice of orbitals often changes a share by 10 to 60% of itself, and typically moves a centre by 0.1 eV, or by 0.3 for an early metal's d and 0.7 for a metal's p."}, "notes": ["Our DFT code projects the states on free atoms' orbitals, made orthogonal by Löwdin's method, and our own script averages over energy, so counts and shares are approximate.", "A shell's centre is the mean energy of the middle 80% of its filled states, over all its element's atoms, and its marks are the means around their 10% and 90% points. Its count includes its share of the bonds, so a formally empty shell has one too.", "In our tests against measurement (in arXiv:1505.05245 and arXiv:2007.11150), r²SCAN put the d states of Zn and Cd 1.6 to 3.2 eV too high.", "Energies are from the Fermi level, and states are counted down to −17 eV. A shell may have gaps between its marks, so its centre is a mean and needn't be a level. Weight in a distant band can pull a mark far out, and the centre too.", "Densities of states are of both spins, and are converged to about 5%, except beside narrow peaks and in dips. Those at the Fermi level are averaged over about 0.1 eV, so beside a steep edge they take in its tail.", "The rest of the states lies in shells that aren't named, such as most elements' outer s, or in no orbital, as between the atoms. Most metals' empty p shells aren't projected on, so their neighbours' counts and shares take in part of that weight.", "The empty d shell of Sr is projected on for the shares, and not for the counts.", "The d shell of Sr is wide enough to take in part of the neighbours' states, so its weight at the Fermi level can be too high.", "These states are calculated without spin–orbit coupling, which would split Bi 6p."], "caution": "The crystal's structure or ground state is in some doubt; see the notes after the results.", "structure": {"cell": {"a": 7, "b": 13.772, "c": 6.87}, "sites": [["Sr", "8j", 0.2066, 0.3654, 0], ["Zn", "4a", 0, 0, 0.25], ["Bi", "8j", 0.2179, 0.1184, 0]], "relaxed_in": "r²SCAN+rVV10", "starting_structure": "a guess, made by putting other elements into another crystal's structure, and relaxing or resizing it with learned potentials"}, "values": {"filled_shells": {"Zn 3d": {"electrons_per_atom": 10.0, "centre_eV": -7.7, "lower_mark_eV": -7.8, "upper_mark_eV": -7.6}, "Bi 6s": {"electrons_per_atom": 1.8, "centre_eV": -10.75, "lower_mark_eV": -11.2, "upper_mark_eV": -8.6}, "Bi 6p": {"electrons_per_atom": 4.8, "centre_eV": -1.94, "lower_mark_eV": -4.1, "upper_mark_eV": -0.8}}, "states_at_the_fermi_level_per_eV_per_atom": 0.027, "mean_states_per_eV_per_atom_in_ranges_from_the_fermi_level": {"−1.5 to 0 eV": 0.51, "−0.3 to 0 eV": 0.061, "0 to 0.3 eV": 0.033, "0 to 1.5 eV": 0.22}, "shares_at_the_fermi_level_percent": {"Bi 6p": 64, "Sr 4d": 25, "Zn 3d": 1, "the rest": 11}, "states_at_the_fermi_level_per_eV_per_atom_of_its_element": {"Sr 4d": 0.017, "Zn 3d": 0.001, "Bi 6s": 0.0, "Bi 6p": 0.043}}, "ground_state": {"method": "r²SCAN+rVV10", "program": "our DFT code", "energy_above_hull_meV_per_atom": 0, "magnetic_order": "none"}, "notes_on_the_results": {"notes": ["Within 1.5 eV of the Fermi level the density of states, per eV and atom and averaged over about 0.1 eV, is highest (0.95) at −1.40 eV. It stays above half of that from −2.43 to −0.68 eV, which reaches beyond those 1.5 eV. Within 1.5 eV of the Fermi level it is lowest (0.021) at +0.05 eV.", "The remaining notes are on the crystal's structure and ground state.", "The ground state's bands, in r²SCAN+rVV10, touch or overlap only slightly, and that functional can close a real gap.", "Spin–orbit coupling takes the ground state's density of states at the Fermi level from 0.03 to 0.10 per eV per atom."]}, "run_times": {"this_property": ["Our DFT code, r²SCAN+rVV10 single point with density of states, 2 runs (10 atoms, 6×6×6 k-mesh, 11×11×11 k-mesh for the density of states): 38 to 40 s each on 16 vCPUs (AMD EPYC).", "Of these, the runs added for the analysis of the shells (methods run: r²SCAN+rVV10) used 11 vCPU-minutes.", "Of these, the runs added for the analysis of the Fermi level (methods run: r²SCAN+rVV10) used 10 vCPU-minutes.", "A calculation may also rest on runs that weren't added for it."]}}